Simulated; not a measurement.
{"formula": "Cs3TmBi2S6", "space_group": "C2/m", "property": "relaxed structure and formation energy", "method": {"name": "r²SCAN+rVV10", "program": "Our DFT code, and our DFT code for spin–orbit coupling"}, "notes": ["A learned potential took the relaxation's first steps, and DFT finished it. No distortion of lower symmetry was looked for, except any that an order of spins or orbitals brings, so the crystal may be unstable against one.", "The values with spin–orbit coupling rest on a further run, with no atom moved. All the others leave it out. In our tests on four compounds of Pb, formation energies lay 0.12 eV per atom below measured enthalpies on average without the coupling, and 0.03 below with it.", "The hull is built from a list of measured and predicted phases of these elements, in the same method. Most of those were relaxed by a learned potential and then loosely by DFT, which in a few left the potential's cell as it was.", "A label such as Cs1 counts that element's sites, in the structure's order.", "Our list of phases has no other structure of this formula, so none was compared.", "Tm is calculated as trivalent, with its 4f electrons held in the core, so their moment and levels are left out. Its PAW file is pslibrary's, regenerated with an added f projector that was set by agreement with VASP.", "Without spin–orbit coupling, the gap in r²SCAN+rVV10 of a compound of Pb, Bi or Po can be far wider than the real one, as it is in PbTe and Bi₂Te₃.", "With spin–orbit coupling a gap in r²SCAN+rVV10 is usually too narrow, so it needn't be nearer the real one than the gap without."], "values": {"formation_energy_eV_per_atom": -1.35, "energy_above_hull_meV_per_atom": 0, "band_gap_eV": 2.27, "gap_is_direct": true, "least_direct_gap_eV": 2.27, "density_g_per_cm3": 5.56, "volume_Å3_per_atom": 29.32, "magnetic_order_without_4f_moments": "none", "formation_energy_with_spin_orbit_eV_per_atom": -1.289, "band_gap_with_spin_orbit_eV": 1.72, "least_direct_gap_with_spin_orbit_eV": 1.72, "dimensions_of_bonding": 3, "is_polar": false, "nearest_neighbours_Å": {"Tm–S": 2.73, "Bi–S": 2.84, "Cs–S": 3.43}, "neighbours": {"Cs1": "6 S (4 at 3.43 and 2 at 3.51 Å)", "Cs2": "6 S (2 at 3.43, 2 at 3.44 and 2 at 3.49 Å)", "Tm": "6 S (4 at 2.73 and 2 at 2.74 Å) [TmS₆ octahedron, angles 87 to 93°]", "Bi": "6 S (4 at 2.84 and 2 at 2.85 Å) [BiS₆ octahedron, angles 83 to 95°]", "S1": "1 Tm at 2.74 Å, 2 Bi at 2.85 Å and 3 Cs (2 at 3.44 and 1 at 3.51 Å)", "S2": "1 Tm at 2.73 Å, 2 Bi at 2.84 Å and 3 Cs (2 at 3.43 and 1 at 3.49 Å)"}, "lowest_mixture_of_other_formulas": [{"formula": "CsBiS2", "space_group": "R-3m", "share_of_atoms": 0.667, "formation_energy_eV_per_atom": -0.935, "structure_is_by_analogy": true}, {"formula": "CsTmS2", "space_group": "P6_3/mmc", "share_of_atoms": 0.333, "formation_energy_eV_per_atom": -2.173, "structure_is_from": "the Materials Project"}], "energy_above_that_mixture_meV_per_atom": -2}, "structure": {"cell": {"a": 7.125, "b": 12.336, "c": 8.35, "beta": 106.53}, "sites": [["Cs", "2a", 0, 0, 0], ["Cs", "4g", 0, 0.3297, 0], ["Tm", "2d", 0, 0.5, 0.5], ["Bi", "4h", 0, 0.1664, 0.5], ["S", "4i", 0.2414, 0, 0.688], ["S", "8j", 0.2229, 0.3393, 0.6864]], "relaxed_in": "r²SCAN+rVV10", "before_relaxation": {"source": "a calculated one from the Alexandria database", "space_group": "C2/m", "cell": {"a": 7.238, "b": 12.534, "c": 8.398, "beta": 106.68}, "sites": [["Cs", "2a", 0, 0, 0], ["Cs", "4g", 0, 0.3303, 0], ["Tm", "2d", 0, 0.5, 0.5], ["Bi", "4h", 0, 0.1664, 0.5], ["S", "4i", 0.2407, 0, 0.6862], ["S", "8j", 0.2223, 0.3393, 0.6851]]}}, "notes_on_the_results": {"notes": ["Through its 6 S, Tm shares edges with 6 Bi. Through its 6 S, Bi shares edges with 3 Tm and 3 Bi. That count leaves out Cs.", "The formation energy is relative to bcc Cs, hcp Tm (with weak ferromagnetic 5d moments in r²SCAN+rVV10; another order or stacking of that metal may lie slightly lower), rhombohedral Bi and orthorhombic S₈.", "Formation energies here have false steps from one lanthanide to the next. The energy above the hull mostly cancels these steps. These calculations overstate the lanthanides' contraction. In our r²SCAN tests against measured cells, insulators' volumes were typically 2% too large with Pr or Nd and 1 to 2% too small with Dy to Tm, against 0.5% too large with Y, La or Lu. Tm's empty 4f level may really lie below the conduction band, and narrow the gap.", "No moments survive from a start with parallel spins.", "The band gap is direct, at the zone-boundary point k = (0, 0, 0.5). The valence bands are as high at a point near k = (0.06, 0, −0.31), to within 0.01 eV. Here k is in the reciprocal axes of the conventional cell.", "The earlier builds can't add it with PAW files that hold 4f electrons in the core. The two runs' gaps are 1.72 eV with the coupling and 2.27 eV without it, and the gap that is given adds that change to the ground state's own."], "on_the_method": {"known_error": "On compounds with a large volume per atom in our tests, it missed measured formation enthalpies by 0.06 eV per atom and volumes by 1.7% on average. Its competing phases and elements may have used any of our builds. Put on one zero, their energies agreed within 0.13 meV per atom in nine of ten, but about one magnetic run in fifty ended in another state."}}, "run_times": {"relaxation_and_ground_state": ["The learned potential PET-OMat, first guess at the structure, which DFT may not use (12 atoms): 12 s on 4 vCPUs (AMD EPYC).", "Our DFT code, r²SCAN+rVV10 single point (12 atoms, 30 k-points, spin-polarised): 18 s on 4 vCPUs (Intel Xeon).", "Our DFT code, r²SCAN+rVV10 single point (12 atoms, 108 k-points): 14 s on 16 vCPUs (Intel Xeon).", "Our DFT code, r²SCAN+rVV10 relaxation (12 atoms, 30 k-points, 5 steps): 13 s on 16 vCPUs (Intel Xeon).", "Our DFT code, r²SCAN+rVV10 single point with band energies, 2 runs (12 atoms, 24 k-points): 8 s (bands at 76 k-points) and 11 s (bands at 28 k-points) on 16 vCPUs (Intel Xeon).", "Our DFT code, r²SCAN+rVV10 single point with band energies (12 atoms, 24 k-points, bands at 10 k-points): 15 s on 4 vCPUs (Intel Xeon).", "Our DFT code, r²SCAN+rVV10 single point with band energies (12 atoms, 3×3×3 k-mesh, bands at 10 k-points): 19 s on 4 vCPUs (Intel Xeon).", "Our DFT code, r²SCAN+rVV10+SOC single point with band energies (12 atoms, 3×3×3 k-mesh, bands at 10 k-points, with a search for the band edges over many further k-points): 3.6 min on 4 vCPUs (Intel Xeon).", "Together these used 31 vCPU-minutes."]}}